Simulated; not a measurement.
{"formula": "Ag2MgSiSe3S", "space_group": "Cm", "property": "point defect", "of": {"defect": "Ag vacancy"}, "method": {"name": "HSE06 supercell at one k-point, with the atoms held where r²SCAN left them after a search in PBEsol, and corrected for its size", "program": "VASP 6.6.1, with our DFT code for the band gap and the permittivities, and pydefect 0.10.1 for the correction", "known_error": "This sort of defect wasn't checked systematically, but donors' levels deeper than 0.1 eV were 0.3 eV from measured ones on average, and anion vacancies' 0.5 eV."}, "notes": ["Charges from +1 to −1 were calculated, in a supercell of 48 atoms whose images lie 10.8 Å apart. There, at one mean-value k-point, away from Γ, VASP relaxed six defect structures with PBEsol, and then, with r²SCAN, the best at each charge that the defect held. A relaxation stops, often at its first step in the second functional, once it is predicted to gain under 4 meV more in the first or 8 meV in the second, and that gain is counted. One that runs out of steps may have up to 50 meV left. The size correction (after Kumagai and Oba) uses a static permittivity of 8.3 to 8.6 by axis.", "A shallow level's depth isn't the hybrid's own, since the model takes its mass and permittivity from the study in r²SCAN.", "The remaining notes are on the crystal's structure and ground state.", "r²SCAN puts Cu's and Ag's filled d levels too high, so such a compound's gap is typically 0.6 to 1.1 eV too narrow, and can close."], "caution": "Some of these results are doubtful; see the notes after them.", "structure": {"cell": {"a": 7.998, "b": 8.095, "c": 7.183, "beta": 123.52}, "sites": [["Ag", "4b", 0, 0.2327, 0], ["Mg", "2a", 0.4898, 0, 0.482], ["Si", "2a", 1.0006, 0, 0.4858], ["Se", "2a", 0.6573, 0, 0.2548], ["Se", "4b", 0.1082, 0.2273, 0.7121], ["S", "2a", 0.1167, 0, 0.2787]], "relaxed_in": "r²SCAN", "starting_structure": "a calculated one from the Open Quantum Materials Database"}, "values": {"host_band_gap_eV": 1.9, "stable_charges": [0, -1], "transition_levels": [{"charges": "0/-1", "above_valence_band_eV": 0.16, "below_conduction_band_eV": 1.74, "kind": "shallow acceptor"}]}, "ground_state": {"method": "r²SCAN", "program": "our DFT code", "energy_above_hull_meV_per_atom": 54, "magnetic_order": "none"}, "notes_on_the_results": {"notes": ["VASP then ran HSE06 on two of the defect's structures and on the perfect cell, with the atoms held. Those are the states that were stable in r²SCAN or might become so, and the hybrid hasn't tested any other charge. The valence-band top is the perfect cell's highest level, moved by r²SCAN's step from its k-point to the true top, and the gap of 1.9 eV is HSE06's by our DFT code.", "As the Fermi level rises through the gap, the defect's charge goes from 0 to −1. (0/−1) is shallow: no deeper state of its hole was found, and a hydrogen-like model with a calculated band mass of 0.86 free-electron masses binds it by roughly 0.16 eV. No positive state was found to be stable in the gap.", "Counting from the valence-band top, the study from r²SCAN's energies, in the same gap, has (0/−1) shallow, about 0.16 eV from the valence-band top by a hydrogen-like model.", "At a charge of −1, its nearest S (at first 2.52 Å away) moves about 0.15 Å inwards, and its 3 nearest Se (at first 2.65 Å away) move about 0.2 Å inwards.", "In HSE06 some of the charge is in a band at a charge of 0, so that state is left out.", "These further numbers aren't settled. A state at a charge of 0 isn't counted, since some of the charge is in a band. If it is counted, then by HSE06's own states, at 0 and −1, (0/−1) lies 0.21 eV above the valence-band top. The energy of so spread a hole depends on the cell. At its one k-point, the perfect crystal's highest filled level lies 0.11 eV below the valence-band top, and the hole gains up to 0.11 eV by exchange with itself."]}, "run_times": {"this_property": ["Our DFT code, r²SCAN single point (8 atoms, 60 k-points): 12 s on 4 vCPUs (AMD EPYC).", "Our DFT code, HSE06 single point with band energies (8 atoms, 75 k-points, bands at 1 k-point): 1.7 min on 16 vCPUs (AMD EPYC).", "Our DFT code, r²SCAN single point with band energies (8 atoms, 100 k-points, bands at 4 k-points): 18 s on 4 vCPUs (AMD EPYC).", "Our DFT code, r²SCAN DFPT Γ-point phonons, permittivity and Born charges with their ground state (8 atoms, 128 k-points, further k-points of its own for the field's response): 88 s on 16 vCPUs (AMD EPYC).", "pydefect, finite-size charge corrections, 6 runs: 2 to 3 s each on 4 vCPUs, summing to 14 s.", "Its runs, timed or not, include those on the perfect crystal, and the semilocal search for the defect's structures."]}}